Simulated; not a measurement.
{"formula": "MgZn2Ga2", "space_group": "I4/mmm", "property": "orbital make-up of the electronic states", "method": {"name": "r²SCAN, with Löwdin's projections of the states", "program": "our DFT code", "known_error": "In our tests on 61 crystals, our DFT code and VASP agreed within 0.05 eV on a centre and 1 point on a share nine times in ten, but another choice of orbitals often changes a share by 10 to 60% of itself, and typically moves a centre by 0.1 eV, or by 0.3 for an early metal's d and 0.7 for a metal's p."}, "notes": ["Our DFT code projects the states on free atoms' orbitals, made orthogonal by Löwdin's method, and our own script averages over energy, so counts and shares are approximate.", "A shell's centre is the mean energy of the middle 80% of its filled states, over all its element's atoms, and its marks are the means around their 10% and 90% points. Its count includes its share of the bonds, so a formally empty shell has one too.", "In our tests against measurement (in arXiv:1505.05245 and arXiv:2007.11150), r²SCAN put the d states of Zn and Cd 1.6 to 3.2 eV too high.", "Energies are from the Fermi level, and states are counted down to −17 eV. A shell may have gaps between its marks, so its centre is a mean and needn't be a level. Weight in a distant band can pull a mark far out, and the centre too.", "Densities of states are of both spins, and are converged to about 5%, except beside narrow peaks and in dips. Those at the Fermi level are averaged over about 0.1 eV, so beside a steep edge they take in its tail.", "The rest of the states lies in shells that aren't named, such as most elements' outer s, or in no orbital, as between the atoms. Most metals' empty p shells aren't projected on, so their neighbours' counts and shares take in part of that weight."], "structure": {"cell": {"a": 3.852, "c": 11.677}, "sites": [["Mg", "2a", 0, 0, 0], ["Zn", "4e", 0, 0, 0.3975], ["Ga", "4d", 0, 0.5, 0.25]], "relaxed_in": "r²SCAN", "starting_structure": "a calculated one from the Alexandria database"}, "values": {"filled_shells": {"Zn 3d": {"electrons_per_atom": 9.9, "centre_eV": -7.81, "lower_mark_eV": -8.2, "upper_mark_eV": -7.4}, "Ga 4s": {"electrons_per_atom": 1.3, "centre_eV": -6.46, "lower_mark_eV": -10.5, "upper_mark_eV": -1.9}, "Ga 4p": {"electrons_per_atom": 2.8, "centre_eV": -3.79, "lower_mark_eV": -8.7, "upper_mark_eV": -0.7}}, "states_at_the_fermi_level_per_eV_per_atom": 0.2, "mean_states_per_eV_per_atom_in_ranges_from_the_fermi_level": {"−1.5 to 0 eV": 0.33, "−0.3 to 0 eV": 0.21, "0 to 0.3 eV": 0.2, "0 to 1.5 eV": 0.26}, "shares_at_the_fermi_level_percent": {"Ga 4p": 52, "Ga 4s": 10, "Zn 3d": 2, "the rest": 36}, "states_at_the_fermi_level_per_eV_per_atom_of_its_element": {"Zn 3d": 0.008, "Ga 4s": 0.049, "Ga 4p": 0.26}}, "ground_state": {"method": "r²SCAN", "program": "our DFT code", "energy_above_hull_meV_per_atom": 57, "magnetic_order": "none"}, "notes_on_the_results": {"notes": ["Within 1.5 eV of the Fermi level the density of states, per eV and atom and averaged over about 0.1 eV, is highest (0.40) at −0.95 eV. Within 1.5 eV of the Fermi level it is lowest (0.20) at +0.20 eV."]}, "run_times": {"this_property": ["Our DFT code, r²SCAN single point with density of states (5 atoms, 10×10×10 k-mesh, 18×18×18 k-mesh for the density of states): 7 s on 16 vCPUs (AMD EPYC)."]}}